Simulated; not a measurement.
{"formula": "NpPd3", "space_group": "Pm-3m", "property": "surface energy and work function", "of": {"face": "(1 1 0)", "terminations": ["2 Pd, with NpPd at 1.46 Å beneath it as cut", "NpPd, with 2 Pd at 1.46 Å beneath it as cut"]}, "method": {"name": "r²SCAN on a slab", "program": "dft", "known_error": "In our r²SCAN tests on four faces of Fe and Ni, work functions were 0.25 to 1.0 eV too low, and Fe's mean surface energy matched measurement; other magnets' are untested."}, "notes": ["The slab was started in the crystal's magnetic order, and no other was tried at the face.", "Its f electrons can settle in other orbitals than the crystal's, which isn't checked directly. In our tests that moved a metal's surface energy by about 0.1 J/m², and made an oxide's far too high.", "The surface stress is rough: in our test on one face of a metal, it went from 0.8 to 1.9 N/m with the mesh and the thickness.", "The moments are sizes, for each element's outermost atoms, however deep those lie. Each is within a sphere whose radius is about 0.4 of its atom's shortest bond, so a change in that bond at the face changes the value by that alone.", "The cut breaks 24.9 Np–Pd (2.92 Å) and 24.9 Pd–Pd (2.92 Å) bonds per nm², for the two new faces together.", "The slab's two sides differ, so its energy and stress are their means, and any pair of numbers is in the order of the terminations.", "The slab is bare and stoichiometric. A learned potential (PET-OMat) chose its cut and starting positions, from which r²SCAN relaxed it, with its middle held. A reconstruction may have been missed, and no other thickness was tried.", "The values leave out spin–orbit coupling.", "The remaining notes are on the crystal's structure and ground state.", "A partly filled 5f shell has several states in r²SCAN, and a calculation can end in one that is up to 0.1 eV per atom above the lowest, with another gap and another ranking of the magnetic orders. In our tests, r²SCAN's volumes for metals with moments on uranium, plutonium or americium ran from 6% too small to 15% too large.", "The ground state's moments on neptunium are the spins alone, without the orbital moments that spin–orbit coupling brings. The real moments on neptunium, and their order, may be quite different, and in many such metals they vanish.", "DFT can miss strong correlation in the 5f bands of neptunium, so the real states at the Fermi level may be quite different.", "r²SCAN can give a metal moments that are too large, or that the real one lacks, and can choose the wrong order."], "caution": "Some of these results are doubtful; see the notes after them.", "structure": {"cell": {"a": 4.126}, "sites": [["Np", "1a", 0, 0, 0], ["Pd", "3c", 0, 0.5, 0.5]], "relaxed_in": "r²SCAN", "starting_structure": "a measured one from the Crystallography Open Database", "slab": {"atoms": 32, "thickness_A": 11.7, "surface_cell": {"a": 5.83, "b": 8.25, "gamma": 90.0}}}, "values": {"mean_surface_energy_J_per_m2": 1.69, "work_function_eV": [4.14, 2.89], "mean_tensile_surface_stress_averaged_over_directions_N_per_m": 1.9, "outer_atoms_move_out_from_slab_middle_A": [{"Pd": -0.17}, {"Np": 0.01, "Pd": -0.15}], "moment_within_spheres_of_topmost_atoms_μB": [{"Np": 3.33}, {"Np": 3.71}], "their_moment_within_spheres_in_the_crystal_μB": [{"Np": 3.23}, {"Np": 3.23}]}, "ground_state": {"method": "r²SCAN", "program": "dft", "energy_above_hull_meV_per_atom": 0, "magnetic_order": "antiferromagnetic"}, "notes_on_the_results": {"notes": ["The crystal itself has a stress across the face that comes to 1.3 N/m, so the surface stress may be off by about as much.", "Another cut of this face gives 1.57 J/m².", "The remaining notes are on the crystal's structure and ground state.", "Spin–orbit coupling takes the ground state's density of states at the Fermi level from 0.41 to 1.03 per eV per atom. So large a change may come from a sharp peak, and is then unreliable."]}, "run_times": {"this_property": ["The learned potential PET-OMat, first guess at the structure, which DFT may not use (8 atoms): 14 s on 4 vCPUs (Intel Xeon).", "The learned potential PET-OMat, screening and relaxations of candidate slabs, 3 runs (at most 96 atoms): from 34 s (1 face) to 88 s (8 faces) on 16 vCPUs (AMD EPYC), summing to 2.6 min.", "r²SCAN relaxation in a fixed cell (24 atoms, 49 k-points, spin-polarised, cell with vacuum, 4 steps): 37 min on 4 vCPUs (Intel Xeon Platinum 8259CL).", "r²SCAN relaxation in a fixed cell, 2 runs (spin-polarised, cell with vacuum): 6.5 min (24 atoms, 49 k-points, 3 steps) and 31 min (32 atoms, 35 k-points, 4 steps) on 16 vCPUs (AMD EPYC).", "r²SCAN relaxation in a fixed cell (32 atoms, 35 k-points, spin-polarised, cell with vacuum, 4 steps): 66 min on 32 vCPUs (AMD EPYC).", "r²SCAN single point, 4 runs (spin-polarised): from 66 s (8 atoms, 1,400 k-points) to 29 min (32 atoms, 70 k-points, cell with vacuum) on 16 vCPUs, summing to 40 min.", "r²SCAN single point, 2 runs (8 atoms, spin-polarised): 29 s (1,600 k-points) and 7.8 min (1,610 k-points) on one H100 GPU.", "r²SCAN single point (32 atoms, 70 k-points, spin-polarised, cell with vacuum): 48 min on 32 vCPUs (Intel Xeon).", "r²SCAN single point, with its SCF unconverged, 2 runs (spin-polarised): 16 min (8 atoms, 1,610 k-points) and 35 min (32 atoms, 70 k-points, cell with vacuum) on 16 vCPUs.", "r²SCAN relaxation in a fixed cell, with its SCF unconverged (32 atoms, 35 k-points, spin-polarised, cell with vacuum): 35 min on 16 vCPUs (AMD EPYC).", "Together these used 108 vCPU-hours and 8.3 min of an H100.", "These runs were for 4 cuts of its faces together."]}}